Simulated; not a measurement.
{"formula": "C5H9N2O8Yb", "space_group": "C222_1", "property": "relaxed structure and formation energy", "method": {"name": "r²SCAN+rVV10", "program": "dft", "known_error": "On molecular and organic crystals with hydrogen in our tests, none with a Hubbard U, it put 14 formation energies 0.1 eV per atom below their measured enthalpies, and made volumes 5% too small, on average."}, "notes": ["The values with spin–orbit coupling rest on a further run, with no atom moved and the spins started along c. All the others leave it out.", "The hull is built from a list of measured and predicted phases of these elements, in the same method. Most of those were relaxed by a learned potential and then loosely by DFT, which in a few left the potential's cell as it was.", "The formation energy leaves out zero-point energy, which matters with so much hydrogen, and in our tests those of compounds rich in N–H bonds lay 0.06 to 0.19 eV per atom below their measured enthalpies.", "An organic compound can lie far above the hull and still keep, since its bonds change only over high barriers.", "The groups are judged by their atoms' distances, and leave out bonds to metals.", "A label such as H1 counts that element's sites, in the structure's order.", "The formation energy is relative to N₂ molecules, H₂ molecules, fcc Yb, graphite and O₂ molecules.", "Another structure of this formula may hold other molecules, as an isomer does, and then isn't a form of the same compound.", "r²SCAN binds trivalent Yb too weakly, by about 0.6 eV for each Yb atom beyond its usual error, and divalent YbCl₂ by 0.4, in our tests against measurement. It also puts Yb's filled 4f levels too high, which narrows the gap of a compound of divalent Yb or closes it.", "Beside the open 4f shell of trivalent Ce, Eu or Yb, the gap in r²SCAN+rVV10 usually opens at the 4f levels, and was 4 to 8 times too narrow in our tests on five oxides.", "With spin–orbit coupling a gap in r²SCAN+rVV10 is usually too narrow, so it needn't be nearer the real one than the gap without.", "r²SCAN+rVV10 can choose the wrong magnetic order, or give one to a crystal that really has none."], "caution": "Some of these results are doubtful; see the notes after them.", "structure": {"cell": {"a": 6.578, "b": 18.173, "c": 8.327}, "sites": [["N", "8c", 0.1419, 0.0594, 0.1671], ["H", "4a", 0.7468, 0, 0], ["H", "4b", 0, 0.1526, 0.25], ["H", "4b", 0, 0.8092, 0.25], ["H", "8c", 0.1609, 0.0037, 0.1729], ["H", "8c", 0.215, 0.2105, 0.4419], ["H", "8c", 0.2396, 0.0908, 0.101], ["Yb", "4b", 0, 0.3565, 0.25], ["C", "4a", 0.579, 0, 0], ["C", "4b", 0, 0.0927, 0.25], ["C", "4b", 0, 0.8698, 0.25], ["C", "8c", 0.2372, 0.2569, 0.5259], ["O", "8c", 0.0126, 0.4502, 0.4256], ["O", "8c", 0.1658, 0.0979, 0.7251], ["O", "8c", 0.1729, 0.3189, 0.4838], ["O", "8c", 0.1741, 0.2554, 0.1567]], "relaxed_in": "r²SCAN+rVV10", "before_relaxation": {"source": "a measured one from the Crystallography Open Database", "space_group": "C222_1", "cell": {"a": 6.629, "b": 18.255, "c": 8.398}, "sites": [["N", "8c", 0.1375, 0.0625, 0.1673], ["H", "4a", 0.7161, 0, 0], ["H", "4b", 0, 0.1461, 0.25], ["H", "4b", 0, 0.8227, 0.25], ["H", "8c", 0.1421, 0.0155, 0.1646], ["H", "8c", 0.2206, 0.2173, 0.4527], ["H", "8c", 0.2245, 0.0879, 0.115], ["Yb", "4b", 0, 0.3572, 0.25], ["C", "4a", 0.5758, 0, 0], ["C", "4b", 0, 0.0952, 0.25], ["C", "4b", 0, 0.8736, 0.25], ["C", "8c", 0.2371, 0.2559, 0.5238], ["O", "8c", 0.0116, 0.4498, 0.4295], ["O", "8c", 0.1654, 0.095, 0.7299], ["O", "8c", 0.1735, 0.3163, 0.4807], ["O", "8c", 0.1791, 0.2587, 0.1523]]}}, "values": {"formation_energy_eV_per_atom": -1.043, "energy_above_hull_meV_per_atom": 122, "cohesive_energy_eV_per_atom": 4.81, "band_gap_eV": 1.06, "gap_is_direct": true, "least_direct_gap_eV": 1.06, "density_g_per_cm3": 2.66, "volume_Å3_per_atom": 9.95, "magnetic_order": "ferromagnetic", "kind_of_order_is_decided_in_this_method": false, "net_moment_μB_per_formula_unit": 1.0, "formation_energy_with_spin_orbit_eV_per_atom": -1.048, "band_gap_with_spin_orbit_eV": 0.8, "covalent_groups_of_non_metals_per_formula_unit": {"CH5N2": 1, "CHO2": 4}, "dimensions_of_bonding": 3, "is_polar": false, "nearest_neighbours_Å": {"N–H": 1.02, "H–C": 1.09, "C–O": 1.25, "Yb–O": 2.25}, "neighbours": {"N": "2 H at 1.02 Å (120° apart) and 1 C at 1.31 Å", "H1, H2, H3 and H5": "1 C at 1.09 to 1.10 Å", "H4": "1 N at 1.02 Å, facing 1 O at 2.03 Å (N–H···O 157°)", "H6": "1 N at 1.02 Å, facing 1 O at 1.99 Å (N–H···O 155°)", "Yb": "8 O (2 at 2.25, 2 at 2.30 and 4 at 2.36 Å) [YbO₈ square antiprism]", "C1, C3 and C4": "1 H at 1.10 Å and 2 O at 1.25 to 1.26 Å (O–C–O 122 to 124°)", "C2": "1 H at 1.09 Å and 2 N at 1.31 Å (N–C–N 125°)", "O1, O2, O3 and O4": "1 C at 1.25 to 1.26 Å and 1 Yb at 2.25 to 2.36 Å"}, "lowest_mixture_of_other_formulas": [{"formula": "NH4HCO3", "space_group": "Pccn", "share_of_atoms": 0.4, "formation_energy_eV_per_atom": -0.965, "structure_is_from": "the Materials Project"}, {"formula": "Yb(CO3)(OH)", "space_group": "P2_12_12_1", "share_of_atoms": 0.28, "formation_energy_eV_per_atom": -2.209, "structure_is_by_analogy": true}, {"formula": "NH4CH2O2N", "space_group": "Ibam", "share_of_atoms": 0.22, "formation_energy_eV_per_atom": -0.731, "structure_is_from": "the Materials Project"}, {"formula": "C", "share_of_atoms": 0.1}], "energy_above_that_mixture_meV_per_atom": 122}, "measured": ["Measured at an unlisted temperature: a = 6.629 Å, b = 18.255 Å and c = 8.398 Å (Ma et al., Journal of Solid State Chemistry, 2013; COD 1562665). The relaxed volume is 2.0% smaller. In the measured cell, the relaxed fractional coordinates put every atom but H within 0.08 Å of its measured place, and every H within 0.26 Å. A measured place of H is often rough, above all where it was found with X-rays, which hardly see H and put it too near the atom that it is bonded to.", "Measured: volume 10.16 Å³/atom (296 K, diffraction)."], "notes_on_the_results": {"notes": ["DFT reaches this structure both by itself and after a learned potential has taken the relaxation's first steps. No distortion of lower symmetry was looked for, except any that an order of spins or orbitals brings, so the crystal may be unstable against one.", "The lowest orders that were compared lie within 1 meV per magnetic atom of each other, so in this method the crystal would order only below about 10 K, if at all, unless other pairs of spins couple more strongly.", "Another structure of this formula, a measured one (COD 4512650) in space group C2, lies 5 meV per atom above the crystal, which counts as a tie, and its volume is about 5% smaller.", "The relaxed crystal is itself among the listed phases, and the Materials Project or the COD lists a sample in its space group.", "The magnetic order is undecided, since the lowest states are too close to rank with confidence.", "The band gap is direct, at a point near k = (0.21, 1, 0). Both edges of the gap belong to the minority spin. The valence bands are as high at the zone-boundary point k = (0, 1, 0), to within 0.01 eV. Here k is in the reciprocal axes of the conventional cell."]}, "run_times": {"relaxation_and_ground_state": ["The learned potential PET-MAD, first guess at the structure, which DFT may not use (50 atoms): 38 s on 4 vCPUs (AMD EPYC).", "r²SCAN+rVV10 single point, 14 runs: from 25 s (50 atoms, 3×3×3 k-mesh, light settings) to 3.5 min (100 atoms, 16 k-points, spin-polarised, light settings) on 16 vCPUs (AMD EPYC), summing to 17 min.", "r²SCAN+rVV10 relaxation, 5 runs (spin-polarised): from 3.7 min (50 atoms, 100 k-points, 2 steps) to 25 min (50 atoms, 48 k-points, 23 steps) on 16 vCPUs (AMD EPYC), summing to 56 min.", "r²SCAN+rVV10 single point with band energies, 3 runs (50 atoms, spin-polarised): from 97 s (3×3×3 k-mesh, bands at 20 k-points) to 3.6 min (100 k-points, bands at 19 k-points) on 16 vCPUs (AMD EPYC), summing to 8.8 min.", "r²SCAN+rVV10+SOC single point with band energies, 2 runs (50 atoms, 3×3×3 k-mesh): 8.9 min (bands at 20 k-points) and 38 min (with a search for the band edges over many further k-points) on 16 vCPUs (AMD EPYC).", "Together these used 34 vCPU-hours."]}}